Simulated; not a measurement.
{"formula": "HfZrCoNi", "space_group": "F-43m", "property": "Bader charges", "method": {"name": "r²SCAN, with Bader's analysis of the density", "program": "our DFT code", "known_error": "In our tests on over 100 crystals, our DFT code's and VASP's mean charges of an element differed by 0.01 e in the median, and by about 0.3 e at most, in perchlorates, where our DFT code's match a calculation with all the electrons."}, "notes": ["A Bader charge is not an oxidation state: in a salt it's usually smaller, and in an alloy it also counts how the atoms share the space.", "Our own script averages the atoms' charges, and gives any maximum of the density on a bond between two like atoms of a non-metal or metalloid to those atoms.", "Electrons between the atoms, as in an electride, count as an atom's unless the density has a maximum there.", "The values leave out spin–orbit coupling.", "The remaining notes are on the crystal's structure and ground state.", "r²SCAN puts the magnetic metals Cr, Fe and Co too low in energy beside many of their compounds, so one that has been made can seem unstable, most of all where that element is among its competing phases.", "r²SCAN can give a metal moments that are too large, or that the real one lacks, and can choose the wrong order."], "structure": {"cell": {"a": 6.367}, "sites": [["Hf", "4a", 0, 0, 0], ["Zr", "4b", 0.5, 0.5, 0.5], ["Co", "4c", 0.25, 0.25, 0.25], ["Ni", "4d", 0.75, 0.75, 0.75]], "relaxed_in": "r²SCAN", "starting_structure": "a calculated one from the Alexandria database"}, "values": {"mean_charges_e": {"Hf": 1.32, "Zr": 1.37, "Co": -1.31, "Ni": -1.38}, "mean_basin_volumes_Å3": {"Hf": 14.7, "Zr": 14.1, "Co": 18.0, "Ni": 17.8}}, "ground_state": {"method": "r²SCAN", "program": "our DFT code", "energy_above_hull_meV_per_atom": 100, "magnetic_order": "ferrimagnetic"}, "run_times": {"this_property": ["Our DFT code, r²SCAN single point with Bader charges (4 atoms, 16×16×16 k-mesh, spin-polarised): 52 s on 4 vCPUs (AMD EPYC)."]}}